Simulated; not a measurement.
{"formula": "ScCoAl3", "space_group": "Pnma", "property": "plasma frequency and Fermi velocity", "method": {"name": "r²SCAN", "program": "The DFT code and BoltzTraP2 26.3.1", "known_error": "In our tests on 28 metals, its plasma frequencies missed the measured ones by 13% in the median and were mostly too high, most of all in the magnets Fe and FeSn, at 1.7 and 2.6 times the measured."}, "notes": ["BoltzTraP2 interpolated the bands from 14807 irreducible k-points. The sums over the Fermi surface are at 300 K, without spin–orbit coupling. The plasma frequency is Drude's, unscreened. All electrons are taken to have one mean free path λ, which isn't calculated. Correlations that make electrons heavier are left out.", "The remaining notes are on the crystal's structure and ground state.", "r²SCAN puts the magnetic metals Cr, Fe and Co too low in energy beside many of their compounds, so one that has been made can seem unstable, most of all where that element is among its competing phases."], "structure": {"cell": {"a": 8.021, "b": 3.91, "c": 10.283}, "sites": [["Sc", "4c", 0.1992, 0.25, 0.0099], ["Co", "4c", 0.1245, 0.25, 0.3581], ["Al", "4c", 0.0483, 0.25, 0.5829], ["Al", "4c", 0.3432, 0.25, 0.7218], ["Al", "4c", 0.4008, 0.25, 0.2868]], "relaxed_in": "r²SCAN", "starting_structure": "a calculated one from the Alexandria database"}, "values": {"plasma_frequency_eV": 3.13, "rms_fermi_velocity_1e5_m_per_s": 3.85, "resistivity_times_mean_free_path_1e-16_ohm_m2": 20.7, "lowest_plasma_frequency_eV": 2.16, "highest_plasma_frequency_eV": 4.29, "resistivity_times_mean_free_path_along_best_axis_1e-16_ohm_m2": 11.6, "resistivity_times_mean_free_path_along_worst_axis_1e-16_ohm_m2": 38.5}, "ground_state": {"method": "r²SCAN", "program": "dft", "energy_above_hull_meV_per_atom": 73, "magnetic_order": "none"}, "notes_on_the_results": {"notes": ["The plasma frequency is 4.29 eV along b, 2.53 along c and 2.16 along a, with a root mean square of 3.13. On their own k-mesh, these sums have 0.41 states per eV and atom at the Fermi level.", "The resistivity times λ is 11.6 × 10⁻¹⁶ Ω m² along b, 30.7 along c and 38.5 along a, with a harmonic mean of 20.7."]}, "run_times": {"this_property": ["r²SCAN single point with band energies, 33 runs (20 atoms, 144 k-points): from 16 s (bands at 126 k-points) to 67 s (bands at 987 k-points) on 16 vCPUs, summing to 22 min.", "BoltzTraP2, band interpolation and Boltzmann transport, 5 runs (20 atoms, 13 bands): from 4 s (54 irreducible k-points) to 28 s (2,016 irreducible k-points) on 4 vCPUs (AMD EPYC), summing to 50 s.", "BoltzTraP2, band interpolation and Boltzmann transport, 2 runs (20 atoms, 13 bands): 1.7 min (5,364 irreducible k-points) and 16 min (14,807 irreducible k-points) on 32 vCPUs (Intel Xeon).", "Together these used 15 vCPU-hours."]}}